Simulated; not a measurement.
{"formula": "YCu3O2(SeO3)2Cl", "space_group": "Pmmn", "property": "relaxed structure and formation energy", "method": {"name": "r²SCAN+U (U = 3 eV on Cu)", "program": "dft", "known_error": "On oxides, oxysalts and halides of mono- and divalent Cu in our tests, each left out of the fit of its elements' energies, it missed measured formation enthalpies by 0.02 eV per atom on average. Its competing phases and elements may have used one too. Put on one zero, their energies agreed within 0.13 meV per atom in nine of ten, but about one magnetic run in fifty ended in another state."}, "notes": ["A learned potential took the relaxation's first steps, and DFT finished it. No distortion of lower symmetry was looked for, except any that an order of spins or orbitals brings, so the crystal may be unstable against one.", "The hull is built from a list of measured and predicted phases of these elements, in the same method. Most of those were relaxed by a learned potential and then loosely by DFT, which in a few left the potential's cell as it was.", "The energies of the metals with a U, and of O₂, F₂ and Cl₂, each have a shift that is fitted to measured formation enthalpies.", "A label such as Cu1 counts that element's sites, in the structure's order.", "Our list of phases has no other structure of this formula, so none was compared.", "In our tests on ten oxides and oxychlorides of divalent Cu, the gap in r²SCAN with a U missed measured ones by 0.4 eV on average, and was from 1.0 too narrow to 0.4 too wide.", "r²SCAN+U can choose the wrong magnetic order, or give one to a crystal that really has none."], "caution": "Some of these results are doubtful; see the notes after them.", "values": {"formation_energy_eV_per_atom": -1.46, "energy_above_hull_meV_per_atom": 0, "band_gap_eV": 1.79, "gap_is_direct": false, "least_direct_gap_eV": 1.98, "density_g_per_cm3": 4.78, "volume_Å3_per_atom": 13.91, "magnetic_order": "ferromagnetic", "kind_of_order_is_decided_in_this_method": false, "net_moment_μB_per_formula_unit": 3.0, "dimensions_of_bonding": 3, "is_polar": false, "nearest_neighbours_Å": {"Se–O": 1.7, "Cu–O": 1.9, "Y–O": 2.29, "Cu–Cl": 3.01}, "neighbours": {"Y": "8 O (2 at 2.29, 4 at 2.38 and 2 at 2.50 Å) [YO₈ cube]", "Cu1": "4 O (2 at 1.92 and 2 at 1.97 Å), 2 Cl at 3.18 Å and 4 Cu at 3.18 Å [CuO₄ square, angles 77 to 98°]", "Cu2": "4 O (2 at 1.90 and 2 at 2.02 Å) and 2 Cl at 3.01 Å [CuO₄Cl₂ octahedron, uneven bonds, angles 83 to 97°]", "Se": "3 O (1 at 1.70 and 2 at 1.71 Å) [SeO₃ trigonal pyramid]", "Cl": "6 Cu (4 at 3.01 and 2 at 3.18 Å)", "O1": "3 Cu (2 at 1.90 and 1 at 1.92 Å) and 1 Y at 2.29 Å", "O2 and O3": "1 Se at 1.70 to 1.71 Å, 1 Cu at 1.97 to 2.02 Å (Se–O–Cu 125°) and 1 Y at 2.38 to 2.50 Å"}, "shortest_distances_of_other_pairs_Å": {"Cu–Cu": 3.15, "Cu–Se": 3.26, "Y–Cu": 3.28}, "lowest_mixture_of_other_formulas": [{"formula": "Y2(SeO3)3", "space_group": "P-1", "share_of_atoms": 0.467, "formation_energy_eV_per_atom": -2.134, "structure_is_by_analogy": true}, {"formula": "Cu5O2(SeO3)2Cl2", "space_group": "P2_1/c", "share_of_atoms": 0.283, "formation_energy_eV_per_atom": -0.861, "structure_is_from": "the Materials Project"}, {"formula": "CuO", "space_group": "C2/c", "share_of_atoms": 0.2, "formation_energy_eV_per_atom": -0.813, "structure_is_from": "the Materials Project"}, {"formula": "CuCl2", "space_group": "C2/m", "share_of_atoms": 0.05, "formation_energy_eV_per_atom": -0.75, "structure_is_from": "the Materials Project"}], "energy_above_that_mixture_meV_per_atom": -20}, "structure": {"origin_choice": 2, "cell": {"a": 6.296, "b": 9.466, "c": 7.001}, "sites": [["Y", "2a", 0.25, 0.25, 0.264], ["Cu", "2a", 0.25, 0.25, 0.7951], ["Cu", "4c", 0, 0, 0], ["Se", "4e", 0.25, 0.56, 0.5908], ["Cl", "2b", 0.25, 0.75, 0.1416], ["O", "4e", 0.25, 0.1115, 0.9959], ["O", "4e", 0.25, 0.1197, 0.575], ["O", "8g", 0.0386, 0.5878, 0.7387]], "relaxed_in": "r²SCAN+U (U = 3 eV on Cu)", "before_relaxation": {"source": "a calculated one from the Materials Project", "space_group": "Pmmn", "origin_choice": 2, "cell": {"a": 6.37, "b": 9.57, "c": 7.064}, "sites": [["Y", "2a", 0.25, 0.25, 0.2659], ["Cu", "2a", 0.25, 0.25, 0.7948], ["Cu", "4c", 0, 0, 0], ["Se", "4e", 0.25, 0.5604, 0.5901], ["Cl", "2b", 0.25, 0.75, 0.1485], ["O", "4e", 0.25, 0.1119, 0.997], ["O", "4e", 0.25, 0.1205, 0.574], ["O", "8g", 0.0373, 0.588, 0.7393]]}}, "notes_on_the_results": {"notes": ["Another state ties with parallel spins, which are shown by convention.", "Through its 8 O, Y shares edges with 6 Cu, and corners with 6 Se. Through its 2 Cl and 4 O, each Cu shares edges with 2 Y and 4 Cu, and corners with 6 Cu (Cu–Cl–Cu 104 to 164°) and 2 Se. Through its 3 O, Se shares corners with 3 Y and 3 Cu.", "The formation energy is relative to hcp Y (ferromagnetic in r²SCAN, unlike the real metal; the moments lower that metal by about 40 meV per Y atom), Cu's fitted energy, trigonal Se, Cl₂'s fitted energy and O₂'s fitted energy.", "The relaxed crystal is itself among the listed phases, one from the Materials Project, and the Materials Project or the COD lists a sample in its space group.", "The magnetic order is undecided, since the lowest states are too close to rank with confidence.", "The gap depends on the order: in r²SCAN+U and on the same k-points, another state, with opposed spins and no net moment, has a gap that is 0.09 eV wider.", "Occupations of the d shells' natural orbitals, out of 1 for each spin, with U = 3 eV on Cu: Cu1, majority 1.00 × 3, 0.99, 0.98 and minority 1.00, 0.99 × 2, 0.98, 0.36; Cu2, majority 1.00 × 3, 0.99, 0.98 and minority 1.00, 0.99 × 2, 0.98, 0.34.", "The electrons with a U may settle in several states, and this is the lowest that a search found in this cell.", "The band gap runs from the top of the valence bands at Γ in the majority spin to the bottom of the conduction bands at a point near k = (0, 0.33, 0) in the other. At their nearest, the two edges' k-points lie 0.22 Å⁻¹ apart. The least direct gap within one spin lies at Γ. Here k is in the reciprocal axes of the conventional cell."]}, "run_times": {"relaxation_and_ground_state": ["The learned potential PET-MAD, first guess at the structure, which DFT may not use (30 atoms): 14 s on 4 vCPUs (AMD EPYC).", "r²SCAN+U single point, 7 runs: from 19 s (30 atoms, 24 k-points, light settings) to 2.4 min (60 atoms, 12 k-points, spin-polarised, light settings) on 4 vCPUs, summing to 6.5 min.", "r²SCAN+U single point, 15 runs (spin-polarised): from 9 s (30 atoms, 18 k-points, light settings) to 32 s (60 atoms, 12 k-points, light settings) on 16 vCPUs, summing to 5.0 min.", "r²SCAN+U search for the lowest filling of the orbitals, 2 runs (30 atoms, 8 k-points, spin-polarised, light settings): 23 to 86 s each on 4 vCPUs (Intel Xeon).", "r²SCAN+U relaxation (30 atoms, 24 k-points, spin-polarised, 7 steps): 2.9 min on 4 vCPUs (Intel Xeon Platinum 8259CL).", "r²SCAN+U relaxation (30 atoms, 96 k-points, spin-polarised, 2 steps): 5 s on one H100 GPU.", "r²SCAN+U relaxation (60 atoms, 48 k-points, spin-polarised, 2 steps): 87 s on 16 vCPUs (AMD EPYC).", "r²SCAN+U single point with band energies (30 atoms, 96 k-points, bands at 53 k-points, spin-polarised): 2.0 min on 16 vCPUs (Intel Xeon).", "r²SCAN+U single point with band energies (30 atoms, 96 k-points, bands at 23 k-points, spin-polarised): 4 s on one H100 GPU.", "r²SCAN+U single point with band energies (30 atoms, 96 k-points, bands at 6 k-points, spin-polarised): 2.5 min on 4 vCPUs (Intel Xeon Platinum 8124M).", "Together these used 3.2 vCPU-hours and 8 s of an H100."]}}